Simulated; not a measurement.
{"formula": "K2S", "space_group": "Fm-3m", "property": "relaxed structure and formation energy", "method": {"name": "r²SCAN+rVV10", "program": "dft", "known_error": "On compounds with a large volume per atom in our tests, it missed measured formation enthalpies by 0.06 eV per atom and volumes by 1.7% on average. Its competing phases and elements may have used one too. Put on one zero, their energies agreed within 0.13 meV per atom in nine of ten, but about one magnetic run in fifty ended in another state."}, "notes": ["A learned potential took the relaxation's first steps, and DFT finished it. No distortion of lower symmetry was looked for, except any that an order of spins or orbitals brings, so the crystal may be unstable against one.", "The hull is built from a list of measured and predicted phases of these elements, in the same method. Most of those were relaxed by a learned potential and then loosely by DFT, which in a few left the potential's cell as it was.", "The formation energy is relative to bcc K and orthorhombic S₈.", "The gap in r²SCAN+rVV10 is typically 20 to 30% too narrow, by our tests."], "structure": {"cell": {"a": 7.358}, "sites": [["K", "8c", 0.25, 0.25, 0.25], ["S", "4a", 0, 0, 0]], "relaxed_in": "r²SCAN+rVV10", "before_relaxation": {"source": "a measured one from the Crystallography Open Database", "space_group": "Fm-3m", "cell": {"a": 7.391}, "sites": [["K", "8c", 0.25, 0.25, 0.25], ["S", "4a", 0, 0, 0]]}}, "values": {"formation_energy_eV_per_atom": -1.27, "energy_above_hull_meV_per_atom": 0, "cohesive_energy_eV_per_atom": 2.91, "band_gap_eV": 2.69, "gap_is_direct": false, "least_direct_gap_eV": 2.91, "density_g_per_cm3": 1.84, "volume_Å3_per_atom": 33.2, "magnetic_order": "none", "dimensions_of_bonding": 3, "is_polar": false, "nearest_neighbours_Å": {"K–S": 3.19}, "neighbours": {"K": "4 S at 3.19 Å [KS₄ tetrahedron]", "S": "8 K at 3.19 Å [SK₈ cube]"}, "shortest_distances_of_other_pairs_Å": {"K–K": 3.68}, "lowest_mixture_of_other_formulas": [{"formula": "K5S3", "space_group": "I4/m", "share_of_atoms": 0.889, "formation_energy_eV_per_atom": -1.234, "structure_is_by_analogy": true}, {"formula": "K", "share_of_atoms": 0.111}], "energy_above_that_mixture_meV_per_atom": -173}, "measured": ["Measured at an unlisted temperature: a = 7.391 Å (Zintl et al., Zeitschrift für Elektrochemie und angewandte physikalische Chemie 40, 588, 1934; COD 1011375). Cells that old were often given in kX units, and so may be 0.2% too short. The relaxed volume is 1.3% smaller.", "The measured enthalpy of formation is −1.315 eV per atom, at 298 K, from a table of recommended values, taken here to be of the form with space group Fm-3m (assessed by Wagman et al., NBS Technical Note 270-8, 1981).", "Another published value of the enthalpy of formation is −1.403 eV per atom, at 298 K, by fluorine bomb calorimetry, taken here to be of the form with space group Fm-3m (quoted by Wikipedia).", "The measured melting point is 1221 K, by calorimetry (quoted by Bertheville and Bill, Solid State Ionics, 2001).", "The measured isotropic chemical shift of its S atoms is −173.7 ppm, relative to liquid CS₂, by magic-angle-spinning NMR (Pallister et al., CrystEngComm, 2013).", "A measured enthalpy of formation is usually for about 298 K, and from the elements in their standard states. It includes zero-point motion and the heat that the compound and its elements take up from 0 K, which a calculated formation energy leaves out.", "Measured: cohesive energy 2.89 eV per atom (heats of formation).", "Measured: cohesive energy 199.9 kcal/mol (experimental atomization energy per formula unit).", "Measured: density 1.805 g/cm³ (C1 (antifluorite)).", "Measured: density 1.81 g/cm³ (fluorite, pycnometric).", "Measured: formation enthalpy -380.7 kJ/mol, or -1.315 eV/atom (298 K).", "Measured: formation enthalpy -88 kcal/mol (298 K).", "Measured: formation enthalpy -365 kJ/mol (298 K).", "Measured: volume 33.65 Å³/atom (diffraction)."], "notes_on_the_results": {"notes": ["Another structure of this formula, one built by analogy with a form of Rb₂S, in space group Pnma, lies 8 meV per atom above the crystal.", "The relaxed crystal is itself among the listed phases, one from the Materials Project, and the Materials Project or the COD lists a sample in its space group.", "No moments survive from a start with parallel spins.", "The band gap is indirect, from X to Γ. The least direct gap lies at Γ."]}, "run_times": {"relaxation_and_ground_state": ["r²SCAN+rVV10 single point, 2 runs (3 atoms): 4 s (7×7×7 k-mesh) and 5 s (5×5×5 k-mesh, spin-polarised) on 4 vCPUs (Intel Xeon).", "r²SCAN+rVV10 relaxation (3 atoms, 5×5×5 k-mesh, 4 steps): 6 s on 4 vCPUs (Intel Xeon).", "r²SCAN+rVV10 single point with band energies, 2 runs (3 atoms, 5×5×5 k-mesh): 3 s (bands at 5 k-points) and 5 s (bands at 30 k-points) on 4 vCPUs (Intel Xeon).", "Together these used 92 vCPU-seconds."]}}